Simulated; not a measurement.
{"formula": "Mg2FeTaO6", "space_group": "P2_1/m", "property": "magnetic ordering temperature, exchange couplings and magnons", "method": {"name": "r²SCAN linear response, with a classical Monte Carlo", "program": "The DFT code and UppASD 6.0.2", "known_error": "On insulators it came within a fifth of the measured ordering temperature for 10 of 16 in our first test, but within a quarter for only 3 of 11 in a second, where it gave 0.5 to 5 times the measured one."}, "notes": ["The spins are turned slightly, with all the electrons free to relax, and the energy is mapped on E = −Σ J e·e over pairs of unit vectors, so a positive J favours parallel spins.", "The magnons are from linear spin-wave theory without anisotropy.", "The response is on a k-mesh of 48 points, with 412 empty bands and a smearing of 0.05 eV.", "The response leaves out the U with which the crystal was relaxed.", "The Curie–Weiss temperature is much rougher than an ordering temperature, and can have the wrong sign where couplings compete.", "A coupling's neighbours are the number of such pairs that an atom of its first site has, on average.", "With the same couplings, quantum spins S would have mean-field and Curie–Weiss temperatures (S + 1)/S times as large as these classical ones.", "For Cr, Mn, Fe and Ni, r²SCAN's couplings are about 1.1 to 1.7 times too strong (judging by Alaei et al., arXiv:2504.15764). Classical spins order too low, which partly hides that in the temperature.", "The values leave out spin–orbit coupling.", "The remaining notes are on the crystal's structure and ground state.", "In our tests on oxides, the gap in r²SCAN with a U missed measured ones by 0.5 eV on average, and was about as often too wide as too narrow.", "r²SCAN+U can choose the wrong magnetic order, or give one to a crystal that really has none."], "values": {"neel_temperature_K": 164, "mean_field_temperature_K": 340, "curie_weiss_temperature_K": -328, "model_keeps_the_order": true, "magnon_bandwidth_meV": 38, "fastest_magnon_speed_km_per_s": 20, "slowest_magnon_speed_km_per_s": 8.5, "mean_spins_with_what_they_induce_μB": {"Fe": 4.88}, "chief_couplings": [{"pair": "Fe–Fe", "distance_Å": 3.76, "neighbours": 2, "spins": "opposed", "J_meV": -36.4}, {"pair": "Fe–Fe", "distance_Å": 5.14, "neighbours": 2, "spins": "parallel", "J_meV": -0.9}, {"pair": "Fe–Fe", "distance_Å": 5.36, "neighbours": 2, "spins": "opposed", "J_meV": -1.8}, {"pair": "Fe–Fe", "distance_Å": 7.41, "neighbours": 2, "spins": "opposed", "J_meV": -2.5}, {"pair": "Fe–Fe", "distance_Å": 7.44, "neighbours": 2, "spins": "opposed", "J_meV": -2.1}, {"pair": "Fe–Fe", "distance_Å": 7.52, "neighbours": 2, "spins": "parallel", "J_meV": 1.7}]}, "structure": {"cell": {"a": 5.144, "b": 7.525, "c": 5.356, "beta": 90.27}, "sites": [["Mg", "2e", 0.0113, 0.25, 0.4338], ["Mg", "2e", 0.5022, 0.25, 0.9603], ["Fe", "2a", 0, 0, 0], ["Ta", "2d", 0.5, 0, 0.5], ["O", "2e", 0.6319, 0.25, 0.5634], ["O", "2e", 0.8759, 0.25, 0.0689], ["O", "4f", 0.1824, 0.0676, 0.6764], ["O", "4f", 0.3294, 0.0675, 0.1865]], "relaxed_in": "r²SCAN+U (U = 2.5 eV on Fe)", "starting_structure": "a calculated one from the Alexandria database"}, "ground_state": {"method": "r²SCAN+U", "program": "dft", "energy_above_hull_meV_per_atom": 101, "magnetic_order": "antiferromagnetic"}, "notes_on_the_results": {"notes": ["In this calculation it is an insulator.", "All of one atom's couplings add up to: Fe +87.8 meV. In such a sum each counts as positive where it favours this order. The model fades them out between 7 and 14 Å, and each sum is of the faded ones, though the chief couplings are given whole. In the model, parallel spins lie 86 meV per spin above this order, with the structure held.", "In the model this order is stable against every small turn, so no spiral, canting or other order lies lower."]}, "run_times": {"this_property": ["r²SCAN single point (40 atoms, 36 k-points, spin-polarised, light settings): 15 s on 16 vCPUs (Intel Xeon).", "r²SCAN single point with exchange couplings (40 atoms, 48 k-points, spin-polarised): 16 min on 16 vCPUs (Intel Xeon).", "UppASD, classical Heisenberg Monte Carlo temperature scan with the model's ground state and spin waves (4 spins and 228 couplings per cell, supercells of some thousands of spins): 24 s on 16 vCPUs (AMD EPYC).", "Together these used 4.4 vCPU-hours."]}}